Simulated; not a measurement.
{"formula": "Cs2CaCd2Se4", "space_group": "C2/m", "property": "Bader charges", "method": {"name": "r²SCAN+rVV10, with Bader's analysis of the density", "program": "our DFT code", "known_error": "In our tests on over 100 crystals, our DFT code's and VASP's mean charges of an element differed by 0.01 e in the median, and by about 0.3 e at most, in perchlorates, where our DFT code's match a calculation with all the electrons."}, "notes": ["Sites are numbered by element in the order of the structure's list, and are given only where an element's atoms differ by 0.05 e or more.", "A Bader charge is not an oxidation state: in a salt it's usually smaller, and in an alloy it also counts how the atoms share the space.", "Our own script averages the atoms' charges, and gives any maximum of the density on a bond between two like atoms of a non-metal or metalloid to those atoms.", "The remaining notes are on the crystal's structure and ground state.", "The gap in r²SCAN+rVV10 is typically 20 to 30% too narrow, by our tests."], "values": {"mean_charges_e": {"Cs": 0.79, "Ca": 1.5, "Cd": 0.7, "Se": -1.12}, "charges_of_unlike_sites_e": {"Se1": -1.03, "Se2": -1.22}, "mean_basin_volumes_Å3": {"Cs": 38.0, "Ca": 14.3, "Cd": 20.6, "Se": 37.8}}, "structure": {"cell": {"a": 16.371, "b": 4.352, "c": 8.369, "beta": 107.91}, "sites": [["Cs", "4i", 0.1268, 0, 0.5479], ["Ca", "2a", 0, 0, 0], ["Cd", "4i", 0.3313, 0, 0.0244], ["Se", "4i", 0.2024, 0, 0.1742], ["Se", "4i", 0.485, 0, 0.2305]], "relaxed_in": "r²SCAN+rVV10", "starting_structure": "a calculated one from the Alexandria database"}, "ground_state": {"method": "r²SCAN+rVV10", "program": "our DFT code", "energy_above_hull_meV_per_atom": 7, "magnetic_order": "none"}, "run_times": {"this_property": ["Our DFT code, r²SCAN+rVV10 single point with Bader charges (9 atoms, 144 k-points): 34 s on 4 vCPUs (Intel Xeon)."]}}